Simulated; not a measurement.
{"fragment": "TiCl", "formula": "TiCl", "face": "TiN(100)", "about": "Part of a network of reactions for the thermal atomic layer deposition of TiN on itself. The slab was cut from the crystal at rev-vdW-DF2's lattice (a = 4.230 Å), and is 6.4 Å thick, with its lowest 50% of atoms held and N and Ti outermost. In rev-vdW-DF2 it had the lowest surface energy of 6 endings with the film's own formula, of 6 low-index faces that aren't polar, each in its smallest cell. In rev-vdW-DF2's tests of this slab with Cl, CO and an adatom, a finer k-mesh than the energies' moved an energy of adsorption by up to 0.03 eV (1.4%), a wider cell (where the site was the same) by 0.010 eV (0.5%), and more held layers by 0.12 eV (6.2%), where the percentages are of those energies' mean size. Its low work function can bring the program's warning of density in the vacuum, but 7.5 Å more vacuum moved the energies of NH₃, NH₂ and Br by under 0.001 eV (0.1% of their binding). Vibrations are taken on a rigid slab, so by the reduced mass the stretch of a bond to one of its N, other than H's, can be a quarter or more too low.", "method": "Plane-wave PAW DFT. rev-vdW-DF2 made the structures and vibrations, from starts that learned potentials proposed, and r²SCAN+rVV10, optB88-vdW and RPBE are single points on those structures. optB88-vdW is close kin to rev-vdW-DF2, so their agreement shows little, and RPBE has no dispersion, so it binds large fragments too weakly. A star marks what is adsorbed. Each fragment is alone in its cell on a clean face, where a film that grows is crowded and rough. Energies are electronic, with no zero-point energy unless they say so. The slab is Ti48N48, with its lowest 48 atoms held, in a cell of 1.07 nm² by 25 Å, with a dipole correction. Its k-mesh is 2×2 shifted for structures and 3×3 for energies, which are extrapolated from a Gaussian smearing of 0.2 eV. Each energy had a search for lower electronic states. rev-vdW-DF2's also tested for a magnet, and the other methods have spin only where it found one. Free molecules and solids were relaxed in rev-vdW-DF2 too, in cells and meshes of their own, and each method has one cutoff for them and the slab. Atoms count as bonded within 1.22 times the sum of their covalent radii plus 0.1 Å, and hollows of different stacking aren't told apart. Wavenumbers are with the slab held still, so by the reduced mass the stretch of a bond to one of its atoms is too low, by up to about half where that atom is much the lighter.", "search": "The learned potential PET-MAD relaxed 40 starts, which were made by docking it at random sites. It then tried 16 changes to the lowest. Another learned potential relaxed 48 more starts. DFT relaxed 4 of the proposed structures.", "known_errors": ["Against 9 binding energies of H, O and small molecules on Ru, Rh and Ir, derived from measurements, the mean absolute error was 0.33 eV (29% of the mean size) in rev-vdW-DF2, 0.49 (43%) in r²SCAN+rVV10, 0.33 (29%) in optB88-vdW and 0.29 (25%) in RPBE. In rev-vdW-DF2, all of them were too strong. RPBE's error is mostly that of NH₃ and two alkanes, which it binds too weakly or not at all. In rev-vdW-DF2, 7 differences between them of over 0.2 eV (0.61 on average) were 25% off, and 100% had the right sign. So rev-vdW-DF2 missed our pass mark (0.2 eV and 25%, with differences under 50% off and 85% right in sign). Trends between faces are barely tested. No measured case had a halogen, a precursor or a large ligand, or was on Mo or a compound.", "In all 26 whole reactions that were checked against tabulated enthalpies (of metal halides, carbonyls and RuO₄), all four methods put the way from the gaseous precursor to the film too far uphill, by a mean 1.6 to 1.9 eV a molecule (47% to 57% of the mean size). Their spread doesn't show this error, and how it's shared among the steps is unknown.", "A random 75 early fragments were searched again, about three times as hard and from another seed. In rev-vdW-DF2 that found a state over 0.1 eV lower (3% of a mean formation energy) in 6 of them, by at most 0.8 eV. The larger ones among them had had about 50 to 65 starts on PET-MAD, where later ones have 112."], "formation_energy_eV": {"reaction": "Ti(solid) + HCl(g) → TiCl* + 0.5 H2(g)", "rev-vdW-DF2": -0.59, "r²SCAN+rVV10": -0.87, "optB88-vdW": -0.77, "RPBE": -0.1, "range": "0.77 eV, 132% of their mean size (0.28 eV without RPBE)", "signs": "agree"}, "in_rev-vdW-DF2": {"bonded": "Ti to 1 N and 4 Ti; Cl to 1 Ti", "bonds_to_the_slab_Å": {"Ti1–N(s)": [1.86], "Ti1–Ti(s)": [2.87, 2.93, 2.93, 2.98], "Cl2–Ti(s)": [2.7]}, "own_bonds_Å": {"Ti1–Cl2": 2.32}, "bader_charge_e": 0.14, "bader_charges_e": {"Ti1": 0.85, "Cl2": -0.71}, "work_function_eV": {"clean": 3.17, "with_it": 3.59}, "d_band_centre_of_the_bonded_atoms_when_clean_eV": 0.79, "moment_of_the_cell_μB": 1.28, "largest_move_of_a_slab_atom_Å": 0.13, "wavenumbers_cm-1": "70 84 85 115 301 360", "poses_and_their_eV_above_it_on_the_structures_mesh": [["Ti to 1 N and 4 Ti; Cl to 1 Ti", 0.0], ["Ti to 2 N and 2 Ti", 0.01], ["Ti to 2 N and 2 Ti", 0.02], ["Ti to 1 N and 4 Ti", 0.07]], "structure_Å": "Ti1 0.00 0.00 1.85; Cl2 2.14 0.43 2.65; Ti(s) -0.48 2.14 -0.09; Ti(s) -2.22 -0.45 -0.10; Ti(s) 0.37 -2.17 -0.09; Ti(s) 2.11 0.42 -0.05; N(s) -0.06 -0.02 -0.02"}, "run_times": ["a search for a fragment's poses with the learned potential PET-MAD (98 atoms): 219 s on 16 vCPUs (Intel Xeon).", "relaxations with a learned potential, and not DFT (98 atoms): 7 s on one shared H100.", "rev-vdW-DF2 relaxation of a slab, 5 runs (96 to 98 atoms): 72 to 411 s each on 16 vCPUs (AMD EPYC, Intel Xeon).", "rev-vdW-DF2 single point on a slab, with a search for lower electronic states, 4 runs (96 to 98 atoms): 53 to 383 s each on 16 vCPUs (AMD EPYC, Intel Xeon).", "r²SCAN+rVV10 single point on a slab, with a search for lower electronic states, 2 runs (96 to 98 atoms): 141 to 928 s each on 16 vCPUs (AMD EPYC).", "optB88-vdW single point on a slab, with a search for lower electronic states, 2 runs (96 to 98 atoms): 53 to 329 s each on 16 vCPUs (AMD EPYC).", "RPBE single point on a slab, with a search for lower electronic states, 2 runs (96 to 98 atoms): 125 to 929 s each on 16 vCPUs (Intel Xeon).", "rev-vdW-DF2 force constants of an adsorbate by finite differences in the DFT code (98 atoms): 295 s on 16 vCPUs (AMD EPYC)."]}